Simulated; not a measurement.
{"formula": "Al3Si", "space_group": "Pm-3m", "property": "optical response and colour of a metal", "method": {"name": "r²SCAN", "program": "dft", "known_error": "In our tests on 21 metals, its reflectance near 633 nm missed the measured one by 4 percentage points in the median, but by 19 to 28 in copper, TiN and AuAl₂, and in an earlier test by 38 in VN."}, "notes": ["The spectrum is that of independent particles, without local fields or spin–orbit coupling. The free electrons' damping isn't calculated, but taken as 0.1 eV. The transitions between bands are smeared by 0.1 eV, and their lifetimes, which would smooth peaks and dips, are left out.", "A reflectance is a flat surface's at normal incidence, and the colour is that of its mirror reflection in daylight. They and ε are means over polarisations. The film is free-standing and has that mean ε, and the sunlight is AM1.5G. The sphere is far smaller than the wavelength, and a value for a range is a mean over photon energy. The dip is the lowest clear local minimum from 390 to 750 nm, and its place is only rough.", "The lowest plasmon is taken as the first energy at which ε₁ rises through zero with an ε₂ under 2, or under 5 if that zero is sharp. The strongest peak of energy loss can lie far higher. Over 8 eV ε₁ often grazes zero, so the plasmon can be many eV wide, and another zero could have counted. Its energy hasn't been tested against measurement."], "structure": {"cell": {"a": 3.943}, "sites": [["Al", "3c", 0, 0.5, 0.5], ["Si", "1a", 0, 0, 0]], "relaxed_in": "r²SCAN", "starting_structure": "a calculated one from the Alexandria database"}, "values": {"unscreened_plasma_energy_of_free_electrons_eV": 12.24, "lowest_plasmon_eV": 17.07, "interband_onset_eV": null, "reflectance_percent": {"450 nm": 90, "550 nm": 90, "633 nm": 86, "650 nm": 86}, "permittivity_at_633_nm": {"ε1": -51, "ε2": 38}, "dip_in_reflectance": {"wavelength_nm": 650, "reflectance_percent": 85}, "interband_ε2": {"0.5 eV": 99, "0.75 eV": 105, "1 eV": 48, "1.25 eV": 34, "1.5 eV": 34, "2 eV": 35, "3 eV": 8.8, "5 eV": 1.9}, "plasmonic_quality_−ε1/ε2_at_633_nm": 1.4, "colour_CIELAB": {"L*": 96, "a*": -2, "b*": -1, "C*": 2}, "sunlight_absorbed_by_an_opaque_piece_percent": 9, "daylight_through_a_10_nm_film_percent": 6, "absorption_of_a_small_sphere_in_water_um2_per_um3": {"400 to 700 nm": 2.7, "700 to 1350 nm": 0.71}, "mean_interband_ε2_from_800_to_2500_nm": 62}, "ground_state": {"method": "r²SCAN", "program": "dft", "energy_above_hull_meV_per_atom": 155, "magnetic_order": "none"}, "notes_on_the_results": {"notes": ["With the transitions between bands, the lowest plasmon lies at 17.07 eV, where the mean ε₁ rises through zero and ε₂, with the free electrons' part, is 0.05.", "The mean ε₂ of the transitions between bands is already over 1 at 0.3 eV, the lowest energy that is looked at, so no onset is given. A clear window, in which it stays under 1 just above the plasmon, is looked for only where the plasmon lies under 5 eV.", "Between 0.5 and 5 eV, a small sphere of it in water absorbs with its most prominent peak at 1.92 eV, where its cross-section for each volume is 2.2 μm² per μm³ and ε is −49 + 36i. By 5 eV that cross-section has risen further, to 21. The sphere's plasmon needs ε₁ near −3.5 and a small ε₂."]}, "run_times": {"this_property": ["r²SCAN single point with independent-particle optics (4 atoms, 11×11×11 k-mesh, 20 empty bands): 20 s on 4 vCPUs (AMD EPYC)."]}}